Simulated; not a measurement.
{"formula": "Na10EuSn12", "space_group": "I-43m", "property": "electronic permittivity and Born charges", "method": {"name": "HSE06 perturbation theory, with the ions held, on the structure from r²SCAN, in its magnetic order", "program": "dft", "known_error": "In our tests of HSE06 on 15 magnetic insulators, beside four in which it gave no value or didn't finish, the electronic permittivity was typically 6% from the measured one, and no crystal's mean error was much over 10%, except in two compounds of Eu, whose values were 20 and 51% too high."}, "notes": ["The structure's stability wasn't tested in HSE06.", "The values leave out spin–orbit coupling.", "The remaining notes are on the crystal's structure and ground state.", "r²SCAN puts Eu's filled 4f levels too high, which narrows the gap of a compound of divalent Eu or closes it, and its volume can be 5% too small.", "With spin–orbit coupling a gap in r²SCAN is usually too narrow, so it needn't be nearer the real one than the gap without.", "r²SCAN can choose the wrong magnetic order, or give one to a crystal that really has none."], "caution": "Some of these results are doubtful; see the notes after them.", "values": {"electronic_permittivity": null, "refractive_index": null, "principal_refractive_indices": null, "birefringence": null, "reflectance_below_the_gap": null, "electronic_polarisability_Å3_per_formula_unit": null, "electronic_permittivity_tensor": null, "born_charges_e": null}, "structure": {"cell": {"a": 11.233}, "sites": [["Na", "8c", 0.1942, 0.1942, 0.1942], ["Na", "12d", 0.25, 0.5, 0], ["Eu", "2a", 0, 0, 0], ["Sn", "24g", 0.0912, 0.0912, 0.7211]], "relaxed_in": "r²SCAN", "starting_structure": "a measured one from the Crystallography Open Database"}, "ground_state": {"method": "r²SCAN", "program": "dft", "energy_above_hull_meV_per_atom": 0, "magnetic_order": "antiferromagnetic"}, "notes_on_the_results": {"notes": ["The numbers that follow are only as calculated, and are too unsure to count as results. The response to a field didn't converge with the k-points of our usual mesh, and a run on a finer one gave no result.", "Electronic permittivity ε∞, with the ions held: 11.46. Well below the gap and above the vibrations, the mean gives a refractive index of 3.385.", "Born charges in e, as means over directions: Na1 +1.11 (principal values +0.42, +0.42 and +2.49), Na2 +1.58 (principal values +1.20, +1.77 and +1.77), Eu −1.08, Sn −1.07 (principal values −1.82, −0.80 and −0.59).", "Where the gap without exact exchange is narrow or closed, as it is here, HSE06's electronic permittivity can be far off.", "The remaining notes are on the crystal's structure and ground state.", "The spins lie 9.7 Å or more apart and hardly couple, so they would be paramagnetic at all but the lowest temperatures.", "The ground state's band edges weren't searched for again with spin–orbit coupling, so its gap with that may be too wide.", "At its size, the gap in r²SCAN is typically 20 to 40% too narrow, by our tests, and can be under half the real one."]}, "run_times": {"this_property": ["HSE06 single point (46 atoms, 2×2×2 k-mesh, spin-polarised): 86 s on 16 vCPUs (AMD EPYC).", "HSE06 DFPT permittivity and Born charges with their ground state (46 atoms, 2×2×2 k-mesh, spin-polarised): 4.8 h on 32 vCPUs (AMD EPYC).", "PBEsol+U single point (46 atoms, 2×2×2 k-mesh, spin-polarised): 26 s on 4 vCPUs (AMD EPYC).", "PBEsol+U single point (46 atoms, 32 k-points, spin-polarised): 19 s on 16 vCPUs (AMD EPYC).", "PBEsol+U single point with band energies, 3 runs (46 atoms, 32 k-points, spin-polarised): from 64 s (bands at 9 k-points) to 3.8 min (bands at 53 k-points) on 16 vCPUs, summing to 6.6 min.", "HSE06 DFPT permittivity and Born charges with their ground state, out of memory (46 atoms, 3×3×3 k-mesh, spin-polarised): 86 min on 32 vCPUs (AMD EPYC).", "Together these used 201 vCPU-hours."]}}